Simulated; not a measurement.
{"film": "amorphous In–Ga–Zn oxide (In:Ga:Zn = 1:1:2)", "atoms_in_a_cell": {"In": 18, "Ga": 18, "Zn": 36, "O": 90}, "method": "Plane-wave PAW calculations in our DFT code, on periodic amorphous cells of about 72 metal atoms, which a learned potential quenched and r²SCAN relaxed. The other methods are single points there, and the nuclei are at rest. DD-PBE0 has 1/ε∞ of exact exchange, and HISS is a double range-separated hybrid. DD-RSH-CAM has Thomas and Fermi's range here, counting the d shells, which isn't fitted to ε(q) as the published method's is. In the gaps that share is 0.28 and that range 1.28 Å⁻¹, while for ε∞ DD-PBE0's share is 1.11 over r²SCAN's ε∞ of the cell. The structures are from the one k-point (¼, ¼, ¼), and the levels and masses from a 2×2×2 mesh that includes Γ. Permittivities are by perturbation theory, with the field on a shifted 2×2×2 mesh. The middle of the smooth cutoff is at 540 eV, or 510 in the hybrids and 570 in TASK, and the ageing's trials were at 330.", "film's_making": "The film is modelled by 8 cubic, periodic and stoichiometric cells of 162 atoms, with no surface and no hydrogen of their own. A learned potential cooled each from a melt, at 30 K/ps from 1,900 to 700 K, at no pressure. Most compositions were cooled more slowly, but those like this one then tend to crystallise. r²SCAN relaxed the cells to zero pressure, though a cube keeps a shear stress of about 1 GPa, and aged them: it put a vacancy (neutral, and +2) or a proton at each O, or a hydride beside each metal atom, relaxed, undid that and relaxed again, and kept any form that was over 0.04 eV lower with no O–O or metal–metal bond. A wider search can still find lower ones. A sputtered or ALD film isn't made so, and its structure may differ.", "definitions": "The gap is from the highest filled level to the lowest empty one. The former is a localised tail state, so it isn't a Tauc gap. An edge's zero is the electrostatic potential within 0.5 Å of the O nuclei, less the free atom's, as a mean. It depends on the PAW datasets, so only changes between films in one method mean anything. Those aren't band offsets, since the zero moves with O's neighbours, as a core level does. The mass is the mean of three at the conduction band's minimum, with no carriers. The ions' part is harmonic and at fixed strain, and one soft mode can raise it greatly, so a film's is its cells' median. A metal atom is bonded to each O within 2.65 Å for In, 2.4 for Ga and 2.5 for Zn. The number of atoms that a state is spread over is the inverse of the sum of their shares' squares. Bragg strength is the mean of the three largest |⟨exp(ik·r)⟩|², and crystal-like atoms are counted by Steinhardt's q₆, each for the more ordered of the cations and the anions. A cell that passed 0.35 or 25% was dropped.", "known_errors": "In one cell of InGaZnO₄, Γ alone gave gaps within 0.05 eV (1.1%) of this mesh's in r²SCAN, TASK, HSE06, PBE0, DD-RSH-CAM and G₀W₀, and finer meshes raised r²SCAN's ε∞ by 0.4%. G₀W₀'s gap there, at Γ, was 21% wider from HSE06 than from r²SCAN. Before any ageing, eight cells of InGaZnO₄ that were three times as large had mean gaps at Γ 11 ± 4% narrower in r²SCAN and 7 ± 2% in HSE06 than eight of this size (with standard errors). So the gap isn't converged in size, probably since a larger cell holds a deeper tail state. In r²SCAN those cells were 1.3 ± 0.8% denser, and their mean bonds 0.1 to 0.2% longer. For ten cells drawn at random across the films, r²SCAN in VASP (at 600 eV, with its own PAW datasets) gave gaps at Γ 1.2 to 2.7% narrower than our DFT code's, and pressures of 0.8 to 1.1 GPa, which our DFT code's stiffnesses turn into 0.8 to 1.2% more volume. With harder datasets, at 750 eV and Γ alone, one of them had −0.6 GPa.", "lab_check": "Against measured films, r²SCAN's densities of InGaZnO₄, In₂O₃ and Ga₂O₃ were 2.3% off and the peaks of six bond lengths 0.9% (root mean squares), within our bars of 5 and 2%. Ten measured gaps, of eight compositions from In:Ga:Zn 1:0:1 to Ga₂O₃, were compared with the nearest of ours. On average HSE06's were 21% too narrow, which misses our bar of 15%, r²SCAN's 56%, TASK's 25% and those of G₀W₀ on r²SCAN 6%, while HISS's were 8% too wide, DD-PBE0's 9% and DD-RSH-CAM's 34%. A measured gap is an extrapolated onset, which leaves out the tail states that set these. HSE06's changes with composition were off by 18% of the measured changes (0.14 eV), within our bar of 50%. With no bar set, for InGaZnO₄ and Ga₂O₃ the root of DD-PBE0's ε∞ was 3 to 5% under the refractive index at 620 to 980 nm, and that ε∞ with the ions' part was 1 and 10% over the static permittivity. The masses and edges weren't checked.", "cell": 5, "structure_in_r²SCAN": {"cube's_side_Å": 12.8336, "positions_Å": ["In 9.091 1.531 4.442", "In 8.949 5.024 8.820", "In 6.643 4.657 12.433", "In 4.376 2.941 6.273", "In 11.823 7.090 9.703", "In 10.776 12.404 2.252", "In 1.307 8.578 12.610", "In 6.085 5.906 6.278", "In 11.605 6.500 1.963", "In 8.546 2.373 10.585", "In 3.622 5.432 11.611", "In 5.711 3.570 9.261", "In 6.294 6.000 2.807", "In 2.906 5.800 4.532", "In 5.795 12.817 9.807", "In 10.270 9.255 12.457", "In 0.422 11.440 12.625", "In 9.290 8.714 9.502", "Ga 2.218 6.210 1.470", "Ga 2.133 1.078 1.389", "Ga 8.306 1.666 1.121", "Ga 1.442 12.151 7.662", "Ga 8.791 5.028 5.227", "Ga 12.562 4.834 5.092", "Ga 8.413 10.954 4.319", "Ga 4.334 8.147 3.296", "Ga 6.459 12.769 5.942", "Ga 4.379 11.321 7.696", "Ga 2.011 7.179 9.595", "Ga 4.122 8.216 7.694", "Ga 10.508 12.097 10.193", "Ga 6.722 9.623 11.384", "Ga 8.453 7.832 4.532", "Ga 5.357 11.114 3.320", "Ga 11.719 12.603 5.675", "Ga 1.006 7.509 6.577", "Zn 2.815 0.082 10.917", "Zn 12.813 1.076 10.039", "Zn 1.306 3.031 12.341", "Zn 1.031 11.863 3.596", "Zn 4.889 7.916 0.078", "Zn 6.533 2.915 3.934", "Zn 4.202 2.221 12.119", "Zn 1.089 8.793 2.849", "Zn 9.409 11.307 7.170", "Zn 3.728 0.878 4.221", "Zn 10.768 6.785 6.637", "Zn 10.406 1.560 7.857", "Zn 7.052 9.286 7.000", "Zn 0.206 10.260 10.041", "Zn 10.391 9.200 2.596", "Zn 8.122 7.632 1.035", "Zn 3.077 11.215 1.306", "Zn 2.286 2.300 9.148", "Zn 11.376 3.493 10.634", "Zn 9.792 5.767 12.122", "Zn 4.116 3.543 2.272", "Zn 11.978 9.512 4.849", "Zn 11.811 1.674 0.512", "Zn 6.184 6.833 9.845", "Zn 7.930 10.818 1.405", "Zn 7.875 2.957 6.850", "Zn 5.727 12.358 0.086", "Zn 2.753 9.979 5.407", "Zn 3.600 9.969 10.558", "Zn 0.187 5.596 11.936", "Zn 12.488 4.122 8.197", "Zn 11.897 9.829 7.559", "Zn 1.252 2.133 6.168", "Zn 8.454 12.126 11.842", "Zn 0.727 3.629 2.837", "Zn 2.826 4.707 7.971", "O 2.470 2.146 11.085", "O 5.446 6.475 11.658", "O 11.646 5.001 6.663", "O 7.247 8.470 10.063", "O 4.176 9.831 3.972", "O 4.982 3.795 11.372", "O 7.835 9.351 0.062", "O 9.583 10.649 10.965", "O 0.700 3.299 4.756", "O 1.888 4.852 12.681", "O 5.541 4.622 1.482", "O 11.773 2.354 8.977", "O 1.380 3.386 7.767", "O 2.942 5.608 9.667", "O 0.634 7.127 1.213", "O 2.485 0.037 2.904", "O 1.611 10.046 1.353", "O 7.200 1.562 5.563", "O 4.637 2.754 4.039", "O 1.049 6.171 5.327", "O 2.530 4.781 2.666", "O 10.206 12.468 8.456", "O 0.793 2.381 1.384", "O 3.246 8.490 9.304", "O 7.079 5.032 9.858", "O 12.103 12.465 3.887", "O 1.088 10.118 4.409", "O 2.215 12.601 0.024", "O 4.718 0.438 11.584", "O 6.100 3.756 7.094", "O 7.726 2.726 12.549", "O 12.287 12.108 10.715", "O 5.330 6.871 8.004", "O 11.145 10.875 6.088", "O 4.883 11.518 1.587", "O 4.858 6.642 4.345", "O 10.153 7.550 11.129", "O 5.173 9.699 7.326", "O 5.690 12.629 7.613", "O 9.768 6.560 4.955", "O 7.732 11.393 5.969", "O 9.409 9.411 4.293", "O 2.606 7.479 3.022", "O 5.428 7.794 1.889", "O 10.135 7.840 1.222", "O 10.128 1.408 1.396", "O 9.331 3.340 5.381", "O 0.696 10.600 8.205", "O 10.073 6.793 8.485", "O 7.082 10.535 3.114", "O 4.069 11.571 9.513", "O 7.868 2.190 2.818", "O 4.951 9.518 11.858", "O 7.027 4.835 4.470", "O 9.598 0.649 11.099", "O 0.759 6.954 8.292", "O 7.612 12.710 0.691", "O 10.327 0.883 6.030", "O 12.026 8.425 3.230", "O 8.753 9.610 7.758", "O 9.215 12.435 3.640", "O 1.790 10.231 11.254", "O 5.252 12.467 4.559", "O 9.614 4.251 10.742", "O 0.408 0.359 6.532", "O 2.750 8.204 6.385", "O 0.794 7.318 10.989", "O 12.282 9.627 12.332", "O 3.744 4.986 6.261", "O 12.462 12.721 1.123", "O 8.112 5.914 0.197", "O 9.934 10.674 1.385", "O 12.365 5.067 10.021", "O 7.070 7.846 5.715", "O 8.125 5.381 6.936", "O 3.058 1.446 5.929", "O 6.719 1.801 9.745", "O 3.936 2.992 8.446", "O 8.980 2.864 8.444", "O 3.641 2.099 1.124", "O 12.147 8.239 6.356", "O 7.954 7.190 2.905", "O 3.047 7.199 0.075", "O 11.476 9.170 9.323", "O 6.798 11.473 11.078", "O 12.451 2.282 11.660", "O 1.703 0.389 9.198", "O 2.892 11.459 6.683", "O 11.463 5.352 0.165", "O 12.150 4.998 3.270"], "greatest_shear_stress_from_being_held_cubic_GPa": 1.4}, "network_in_r²SCAN": {"percent_of_atoms_by_their_number_of_bonds": {"In": {"5": 61, "6": 33, "7": 6}, "Ga": {"4": 94, "5": 6}, "Zn": {"3": 3, "4": 86, "5": 11}, "O": {"3": 47, "4": 53}}, "bonds'_quartiles_Å": {"In–O": [2.102, 2.149, 2.225], "Ga–O": [1.831, 1.853, 1.875], "Zn–O": [1.93, 1.974, 2.037]}, "percent_of_linked_polyhedra_that_share": {"a corner": 85, "an edge": 15, "a face": 1}, "radius_of_a_cell's_widest_void_to_the_nuclei_Å": 2.8, "Bragg_strength": 0.22, "percent_of_crystal-like_atoms": 8, "mean_Bader_charges_e": {"In": 1.94, "Ga": 1.93, "Zn": 1.31, "O": -1.3}}, "edge_states_in_HSE06": {"highest_filled": {"atoms_that_it_is_spread_over": 20, "percent_on": {"In": 2, "Ga": 1, "Zn": 14, "O": 84}}, "lowest_empty": {"atoms_that_it_is_spread_over": 148, "percent_on": {"In": 18, "Ga": 10, "Zn": 23, "O": 50}}}, "values": {"gap, in eV": {"r²SCAN": 1.43, "TASK": 2.41, "HSE06": 2.56, "HISS": 3.47, "DD-PBE0": 3.55, "DD-RSH-CAM": 4.34, "G₀W₀ on r²SCAN": 3.01}, "valence edge against a reference at the O atoms, in eV": {"r²SCAN": -10.15, "TASK": -10.64, "HSE06": -10.99, "HISS": -12.0, "DD-PBE0": -11.61, "DD-RSH-CAM": -12.44}, "conduction edge against a reference at the O atoms, in eV": {"r²SCAN": -8.72, "TASK": -8.23, "HSE06": -8.43, "HISS": -8.53, "DD-PBE0": -8.07, "DD-RSH-CAM": -8.1}, "electron's effective mass, in m₀": {"r²SCAN": 0.238, "TASK": 0.298, "HSE06": 0.268}, "optical permittivity ε∞": {"r²SCAN": 3.97, "DD-PBE0": 3.51}, "ions' part of the static permittivity": {"r²SCAN": 7.1}, "density, in g/cm³": {"r²SCAN": 5.59}, "mean In–O bond, in Å": {"r²SCAN": 2.173}, "mean Ga–O bond, in Å": {"r²SCAN": 1.86}, "mean Zn–O bond, in Å": {"r²SCAN": 2.002}, "mean number of bonds of In": {"r²SCAN": 5.44}, "mean number of bonds of Ga": {"r²SCAN": 4.06}, "mean number of bonds of Zn": {"r²SCAN": 4.08}, "mean number of bonds of O": {"r²SCAN": 3.53}}, "ageing_in_r²SCAN": {"trials": 383, "of_which_lowered_the_cell": 2, "lower_forms_taken": 2, "each_cell's_fall_in_energy_eV": [0.28], "like_trials_afterwards_at_random_sites": 24, "falls_of_over_0.04_eV_in_those": []}, "note_on_the_runs": "A run of the ageing, or of its test, holds dozens to hundreds of relaxations, of which only the longest gives the steps and atoms below. A figure in a warning there is one run's.", "run_times": ["anneals by molecular dynamics, and relaxations with a learned potential, and not DFT, 5 runs (162 atoms): 123 to 1,066 s each on one shared H100.", "r²SCAN relaxation of the atoms and the volume, in our DFT code (162 atoms): 10 s on one H200.", "r²SCAN relaxations that age the cell, in our DFT code, 2 runs (163 atoms): 58 to 1,215 s each on one H200.", "r²SCAN relaxation of the atoms and the volume, in our DFT code (162 atoms): 43 s on 16 vCPUs (AMD EPYC).", "permittivities by perturbation theory, in r²SCAN and then DD-PBE0, in our DFT code (162 atoms): 165 s on one H200.", "single points in r²SCAN, TASK, HSE06, HISS, DD-PBE0, DD-RSH-CAM, with the search for lower states, in our DFT code (162 atoms): 206 s on one H200.", "G₀W₀ on r²SCAN, in our DFT code (162 atoms): 37 s on one H200.", "effective masses by perturbation theory, in r²SCAN, TASK and HSE06, in our DFT code (162 atoms): 21 s on one H200.", "r²SCAN relaxations that test the cell's ageing, in our DFT code (161 atoms): 95 s on one H200."]}